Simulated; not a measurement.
{"material": "amorphous Si₅₄Ca₃₅La₁₁ oxide", "nominal_atomic_percent": {"Ca": 13.49, "La": 4.24, "O": 61.46, "Si": 20.81}, "how_its_cells_were_made": "The learned potential PET-MAD-S 1.6 cooled 6 melts of about 99 atoms (starting temperature 3200 to 4000 K) at 71 to 88 K/ps, with its pressure corrected to DFT's, to 45% of their starting temperature, and then to 300 K in a few ps. VASP, in r²SCAN+rVV10 without spin, then relaxed each glass's atoms and volume at 0 K. Springs kept the hot anions from pairing. So fast a quench leaves more disorder than a real glass has, and the composition may really crystallise or unmix.", "cell": "Number 5 of 6. One cell's values scatter about the glass's.", "atoms_in_the_cell": {"Ca": 13, "La": 4, "O": 59, "Si": 20}, "structure": {"method": "A learned potential's quench, last relaxed in r²SCAN+rVV10 by our DFT code.", "cubic_cell_side_angstrom": 11.015, "positions_angstrom": {"Ca": [[4.77, 10.52, 0.4], [2.57, 2.97, 8.52], [1.69, 8.39, 10.52], [7.25, 2.04, 5.33], [6.9, 5.92, 4.44], [10.47, 3.32, 10.73], [8.45, 1.15, 1.3], [3.44, 7.21, 2.72], [7.58, 8.75, 6.08], [7.22, 6.21, 1.03], [0.77, 0.18, 7.45], [1.78, 5.02, 5.34], [5.86, 10.27, 3.71]], "La": [[3.16, 1.82, 4.35], [6.31, 3.01, 9.51], [0.84, 8.4, 4.58], [5.3, 6.85, 9.36]], "O": [[7.26, 7.8, 8.11], [1.04, 3.79, 7.14], [2.14, 10.72, 3.69], [6.89, 1.81, 2.98], [10.2, 0.87, 3.66], [9.39, 3.24, 3.79], [1.48, 1.12, 9.59], [6.88, 10.3, 1.69], [5.5, 4.81, 0.09], [9.76, 9.46, 3.36], [8.2, 5.36, 2.8], [8.42, 1.9, 10.07], [3.67, 3.91, 5.91], [3.98, 9.37, 2.16], [2.95, 6.49, 10.09], [5.45, 8.69, 5.32], [3.85, 9.06, 9.82], [2.16, 10.82, 0.84], [10.41, 2.02, 5.91], [8.34, 10.23, 10.72], [1.06, 2.93, 4.1], [4.79, 3.38, 2.33], [10.87, 1.37, 0.73], [6.36, 4.03, 5.74], [10.65, 4.65, 1.98], [9.62, 4.42, 6.34], [0.05, 10.08, 10.5], [8.62, 8.19, 1.26], [1.56, 8.63, 2.19], [9.51, 8.32, 9.42], [7.81, 6.08, 9.93], [0.2, 6.55, 5.93], [3.03, 7.57, 5.0], [8.59, 6.79, 5.71], [8.65, 3.39, 1.13], [4.49, 0.87, 2.59], [5.11, 1.03, 5.67], [5.11, 4.71, 8.09], [2.71, 1.18, 6.7], [5.05, 6.18, 5.91], [9.63, 6.27, 8.07], [10.13, 2.54, 8.35], [4.0, 7.9, 7.49], [4.41, 10.4, 7.63], [1.51, 6.08, 3.34], [3.14, 5.11, 1.3], [10.27, 7.11, 2.87], [10.58, 10.11, 5.7], [7.58, 8.02, 3.62], [5.81, 1.72, 0.47], [1.59, 4.12, 10.32], [8.05, 10.78, 4.96], [4.66, 1.89, 8.32], [0.96, 6.38, 0.71], [7.66, 1.76, 7.6], [1.86, 9.37, 8.11], [9.55, 10.97, 8.54], [6.32, 8.32, 0.04], [5.32, 5.96, 2.45]], "Si": [[10.62, 2.31, 4.28], [8.85, 1.49, 8.59], [9.14, 4.15, 2.44], [9.59, 10.62, 4.52], [0.37, 6.08, 2.24], [9.78, 6.06, 6.47], [9.61, 9.87, 9.78], [10.58, 3.28, 6.96], [3.44, 9.27, 8.27], [4.72, 4.78, 1.52], [8.96, 8.12, 2.86], [7.47, 9.22, 0.68], [4.37, 7.67, 5.89], [0.91, 0.48, 10.95], [2.46, 9.98, 2.29], [5.04, 4.59, 6.45], [5.58, 1.95, 2.07], [4.29, 0.9, 7.08], [8.5, 7.1, 8.89], [2.17, 5.43, 11.01]]}}, "density": {"method": "The volume that VASP's r²SCAN+rVV10 gave after the learned potential's quench.", "known_error": "It was 4% from the measured density (root mean square) in 45 oxide glasses and dense films.", "g_per_cm3": 3.21}, "thermal_conductivity": {"method": "Calculated by the harmonic theory of Allen and Feldman, in r²SCAN+rVV10 without spin, by our plane-wave PAW DFT code. That relaxed the cell's atoms again at its volume, to 0.003 eV/Å, and found its force constants by perturbation theory, at 500 eV and Γ. They were interpolated to 4×4×4 wavevectors, with the long-ranged forces of the Born charges. A mode's diffusivity sums its couplings to the others by the heat flux, and we gave that sum's delta function a Gaussian's standard deviation of 1.3 meV, which is four spacings of the lower half of the modes. The modes have Bose–Einstein statistics, and the structure is frozen at every temperature. Anharmonicity, the long free paths of sound waves, any electrons' heat and a film's interfaces are left out.", "known_error": "It usually reads low, and it failed its check on films. For about 55 bulk oxide glasses at room temperature, it gave a median 0.8 of the measured value, and 0.65 to 1.1 for eight in ten. About a quarter of those were measured as diffusivities, which we multiplied by our own heat capacities. For 19 oxide and nitride films the median was 0.8 too, but that range was 0.5 to 1.6, and it predicted the changes between one laboratory's films no better than assuming none. In–Zn and In–Ga–Zn oxides read 0.45 to 0.75, and no oxide of Hf or Zr could be checked. Other temperatures are nearly unchecked, and the cold values can be much lower still, as Si₃N₄'s was at 100 K.", "at_300_k_w_per_m_k": 0.796, "along_x_y_and_z_at_300_k_w_per_m_k": [0.701, 0.941, 0.747], "by_temperature_w_per_m_k": {"100 K": 0.444, "150 K": 0.59, "200 K": 0.684, "250 K": 0.749, "300 K": 0.796, "400 K": 0.86, "500 K": 0.899, "600 K": 0.924}}, "dielectric_response": {"method": "Perturbation theory in r²SCAN+rVV10 by our DFT code, on a shifted 2×2×2 mesh, with the ions' part from the harmonic modes at Γ. One soft mode can dominate that part in a cell.", "known_error": "These weren't themselves checked against measurements. In 356 oxide cells both constants were a median 2% above those of a method in VASP, whose static constant erred by about 25% against measured oxides. That one was 1.6 to 1.8 times too high for five of nine films with much La or Zr, and only 0.4 to 0.6 of the four highest measured constants, those of Nb₂O₅, SrTa₂O₆, LaLuO₃ and a bismuth borate.", "electronic_dielectric_constant": 2.77, "static_dielectric_constant": 9.16, "mean_born_charges_e": {"Ca": 2.37, "La": 3.9, "O": -1.84, "Si": 3.11}}, "run_times": ["r²SCAN+rVV10 relaxation, perturbation theory with a field and Allen–Feldman sums in our DFT code (96 atoms): 452 s on 16 vCPUs (AMD EPYC)."]}